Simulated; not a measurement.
{"formula": "PdTe2", "space_group": "P-3m1", "property": "relaxed structure and ground state", "method": {"name": "revPBE", "program": "dft", "in_general": "The crystal is relaxed with density functional theory in a plane-wave PAW code, using revPBE, a GGA functional, with spin. DFT starts from a learned potential's guess (PET-MAD or PET-OMat) where that lies near the starting structure, and from the starting structure too where the guess goes far. A few collinear magnetic orders are tried wherever a moment survives, and the relaxation keeps the starting symmetry unless such an order lowers it. All this is at 0 K, for perfectly ordered crystals, without zero-point energy, spin–orbit coupling, a Hubbard U or long-range dispersion forces."}, "structure": {"cell": {"a": 4.127, "c": 5.277}, "sites": [["Pd", "1a", 0, 0, 0], ["Te", "2d", "1/3", "2/3", 0.2595]], "relaxed_in": "revPBE", "starting_structure": "a measured one from the Crystallography Open Database", "before_relaxation": {"space_group": "P-3m1", "cell": {"a": 4.024, "c": 5.113}, "sites": [["Pd", "1a", 0, 0, 0], ["Te", "2d", "1/3", "2/3", 0.2663]]}}, "values": {"volume_Å3_per_atom": 25.95, "density_g_per_cm3": 7.71, "formation_energy_eV_per_atom": -0.305, "band_gap_eV": 0.0, "magnetic_order": "none"}, "measured": ["Measured at 113 K: a = 4.024 Å and c = 5.113 Å (Pell et al., Acta Crystallographica C, 1996; COD 2004955). The relaxed volume is 8.6% larger. In the measured cell, the relaxed fractional coordinates put every atom within 0.04 Å of its measured place."], "notes_on_the_results": {"notes": ["Relaxed PdTe₂: space group P-3m1, 3 atoms in the primitive cell, 25.95 Å³ per atom, 7.71 g/cm³", "Neighbours: Pd has 6 Te at 2.75 Å [PdTe₆ octahedron, angles 83 to 97°]. Te has 3 Pd at 2.75 Å.", "The strongest bonds, judged by their lengths, form layers, and the shortest contact between those is Te–Te at 3.48 Å.", "Formation energy: −0.305 eV per atom, from fcc Pd (space group Fm-3m, ferromagnetic in revPBE, unlike the real metal) and trigonal Te (space group P3_121).", "Magnetism: no moments. No lower state came from starting with parallel or opposed spins.", "Band gap (revPBE): none, so it is a metal. The density of states at the Fermi level, averaged over about 0.1 eV, is 0.50 per eV per atom."]}, "run_times": {"this_calculation": ["revPBE single point, 10 runs: from 3 s (3 atoms, 576 k-points, light settings) to 29 s (6 atoms, 288 k-points, spin-polarised, light settings) on 4 vCPUs, summing to 96 s.", "revPBE relaxation (3 atoms, 486 k-points, 6 steps): 6 s on 4 vCPUs (AMD EPYC).", "revPBE relaxation (3 atoms, 3,328 k-points, 6 steps): 15 s on 16 vCPUs (AMD EPYC).", "revPBE single point with band energies (3 atoms, 800 k-points, bands at 330 k-points): 18 s on 4 vCPUs (Intel Xeon).", "Together these used 12 vCPU-minutes."]}}